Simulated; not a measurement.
{"formula": "Zn2Si2As3P", "space_group": "C2", "property": "point defect", "of": {"defect": "P vacancy"}, "method": {"name": "r²SCAN supercell at one k-point, searched from several starting structures in PBEsol, corrected for its size, and set against HSE06's band edges", "program": "VASP 6.6.1, with our DFT code for the band edges and the permittivity, and pydefect 0.10.1 for the correction", "known_error": "Seven anion vacancies' levels were 0.6 eV from measured ones on average; formation energies were 0.5 eV off for Schottky and Frenkel pairs, nearly all in halides, and a like calculation of neutral oxygen vacancies was 0.8 eV off."}, "notes": ["Charges from +3 to −3 were calculated, in a supercell of 48 atoms whose images lie 10.3 Å apart. There, at one mean-value k-point, away from Γ, VASP relaxed 21 defect structures with PBEsol, and then, with r²SCAN, the best at each charge that the defect held. A relaxation stops, often at its first step in the second functional, once it is predicted to gain under 4 meV more in the first or 8 meV in the second, and that gain is counted. One that runs out of steps may have up to 50 meV left. The size correction (after Kumagai and Oba) uses a static permittivity of 12.2 to 12.3 by axis.", "The remaining notes are on the crystal's structure and ground state.", "The gap in r²SCAN is typically 20 to 30% too narrow, by our tests."], "caution": "Some of these results are doubtful; see the notes after them.", "values": {"host_band_gap_eV": 1.79, "stable_charges": [1, -1, -2], "further_charges_may_be_stable": true, "transition_levels": [{"charges": "+1/-1", "above_valence_band_eV": 0.78, "below_conduction_band_eV": 1.01}, {"charges": "-1/-2", "above_valence_band_eV": 1.45, "below_conduction_band_eV": 0.34}], "formation_energy_with_fermi_level_at_valence_band_top_eV": {"+1": 1.62, "0": 2.42, "-1": 3.19, "-2": 4.64, "-3": 6.52}, "formation_energy_with_fermi_level_in_mid_gap_eV": 2.29, "growth_for_these_energies": {"favours_the_defect": "most", "chemical_potentials_from_elements_at_0_K_eV": {"P": -0.81}, "in_equilibrium_with": ["elemental Si", "elemental Zn", "solid ZnSiAs₂ from the Materials Project"]}, "opposite_growth": {"chemical_potentials_from_elements_at_0_K_eV": {"P": -0.25}, "in_equilibrium_with": ["elemental As", "solid ZnSiP₂ from the Materials Project"], "adds_to_formation_energy_eV": 0.56}, "unpaired_electrons": {"+1": 0, "-1": 0, "-2": 1}, "capture_of_a_carrier": {"charge_before": 1, "captures": "electron", "zero_phonon_line_eV": 1.0, "relaxation_energy_eV": 0.17, "mean_phonon_energy_meV": 28, "huang_rhys_factor": 6.3, "classical_barrier_to_nonradiative_capture_eV": 0.97, "emission_peak_if_radiative_eV": 0.82, "emission_width_at_300_K_eV": 0.23}}, "structure": {"cell": {"a": 12.112, "b": 5.557, "c": 5.537, "beta": 116.85}, "sites": [["Zn", "4c", 0.1212, 0, 0.8621], ["Si", "4c", 0.1232, 0.514, 0.3786], ["As", "2a", 0, 0.2726, 0], ["As", "4c", 0.2499, 0.7599, 0.2611], ["P", "2b", 0, 0.74, 0.5]], "relaxed_in": "r²SCAN", "starting_structure": "a calculated one from the Materials Project"}, "ground_state": {"method": "r²SCAN", "program": "our DFT code", "energy_above_hull_meV_per_atom": 4, "magnetic_order": "none"}, "notes_on_the_results": {"notes": ["Aligned by the mean electrostatic potential, HSE06's valence-band top lies 0.24 eV below r²SCAN's, and its conduction-band bottom 0.12 eV above r²SCAN's, whose gap is 1.43 eV with the supercell's settings. Unless it is said below, a deep level stays put while those edges move, so its depth changes by that edge's shift.", "The level (+1/−1) takes more than one electron at once, but there the charge 0 lies 0.01 eV higher, so near that a negative U isn't shown.", "At a charge of +1, its 2 nearest Si (at first 2.27 Å away) move about 0.2 Å inwards, and its 2 nearest Zn (at first 2.37 Å away) move about 0.35 Å outwards. At a charge of −1, one Zn atom nearby moves 1.4 Å towards the site, and then has 2 Si at 2.47 to 2.55 Å and 2 As at 2.79 to 2.92 Å. At a charge of −2, with one unpaired electron and 46% of the atoms' spin on two Zn, one Zn atom nearby moves 2.2 Å, into the empty site, and then has 2 Si at 2.34 to 2.38 Å and 1 Zn at 2.48 Å.", "These energies put the crystal 4 meV per atom above its competing phases of other formulas, which is within the functional's error, so it is taken as level with them, which narrows the chemical potentials' range or fixes them.", "At a charge of +1 the defect can capture an electron from the conduction-band bottom, which frees 1.00 eV. The atoms then move, by 2.8 amu^½ Å in mass-weighted distance, and give 0.17 eV to phonons, so the emission peaks at 0.82 eV. By the forces that set off that motion, the phonons' mean energy is 28 meV, and so the Huang–Rhys factor is 6.3. That makes the band 0.16 eV wide at half its height in the cold, and 0.23 eV at 300 K. The two states' parabolas cross 0.97 eV up, which is the classical barrier to capture without light. Any error in HSE06's gap passes into these energies. This capture is at the level (+1/0), 0.79 eV above the valence-band top and 1.00 eV below the conduction-band bottom. That isn't among the levels above, since the state at a charge of 0 misses being stable by 0.01 eV where it comes nearest. In that state, with one unpaired electron and 60% of the atoms' spin on two Si and two As, its 2 nearest Si (at first 2.27 Å away) move about 0.25 Å inwards, and its 2 nearest Zn (at first 2.37 Å away) move about 0.3 Å outwards. Stiff modes rule the phonons' mean energy, so the Huang–Rhys factor is a lower bound. In our tests in GaN, this method's emission peaks were 0.15 to 0.9 eV too low.", "The size correction reaches 1.8 eV, so the energy at a charge of −3 is less sure. At a charge of −2 it has in effect become Zn on P's site beside a vacancy of Zn. No barrier to that change was calculated, so a plain vacancy may persist, with other levels. Only the nearest neighbours are listed, so longer bonds may be left out."]}, "run_times": {"this_property": ["Our DFT code, r²SCAN single point (8 atoms, 60 k-points): 9 s on 4 vCPUs (AMD EPYC).", "Our DFT code, HSE06 single point with band energies (8 atoms, 5×5×5 k-mesh, bands at 3 k-points): 1.8 min on 16 vCPUs (AMD EPYC).", "Our DFT code, r²SCAN single point with band energies (8 atoms, 135 k-points, bands at 4 k-points): 13 s on 4 vCPUs (AMD EPYC).", "Our DFT code, r²SCAN DFPT Γ-point phonons, permittivity and Born charges with their ground state (8 atoms, 128 k-points, 9×9×9 k-mesh for the density and further k-points of its own for the field's response): 88 s on 16 vCPUs (AMD EPYC).", "pydefect, finite-size charge corrections, 23 runs: 2 to 3 s each on 4 vCPUs (Intel Xeon), summing to 48 s.", "Its runs, timed or not, include those on the perfect crystal, and any on an element, but not those behind its hull of competing phases."]}}